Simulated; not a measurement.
{"formula": "C26H27NO4", "space_group": "P1", "property": "spin–orbit splittings at the band edges", "method": {"name": "r²SCAN with spin–orbit coupling", "program": "dft", "known_error": "In our tests on 11 semiconductors with no atom heavier than tellurium, r²SCAN's split-off energies were typically 5% under the measured ones (in Carrier and Wei, arXiv:cond-mat/0403409), while its gaps are usually too narrow, and its spin splittings have had only one test against measurement (Sakano et al., arXiv:1205.3005)."}, "notes": ["The bands, and so the gap, were made self-consistent with spin–orbit coupling, with no atom moved.", "Coordinates of k are in the reciprocal axes of the conventional cell.", "The remaining notes are on the crystal's structure and ground state.", "In a crystal of molecules, the gap in r²SCAN+rVV10 was typically 35 to 45% narrower than by G₀W₀ in our tests."], "structure": {"cell": {"a": 5.947, "b": 8.987, "c": 10.822, "alpha": 74.53, "beta": 72.79, "gamma": 76.1}, "sites": [["C", "1a", 0, 0, 0], ["C", "1a", -0.0182, 0.047, 0.5137], ["C", "1a", -0.0037, 0.8998, 0.491], ["C", "1a", 0.1027, 0.461, 0.601], ["C", "1a", 0.1071, 0.4812, 0.4584], ["C", "1a", 0.1168, 0.5277, 0.1905], ["C", "1a", 0.2652, 0.5705, 0.3607], ["C", "1a", 0.2682, 0.5975, 0.2284], ["C", "1a", 0.5163, 0.7894, 0.1664], ["C", "1a", 0.5232, 0.7933, 0.7935], ["C", "1a", 0.5839, 0.2218, 1.0013], ["C", "1a", 0.6049, 0.133, 0.4551], ["C", "1a", 0.6152, 0.2265, 0.7631], ["C", "1a", 0.6192, -0.0148, 0.4323], ["C", "1a", 0.6694, 0.5707, 0.6986], ["C", "1a", 0.6746, 0.172, 0.113], ["C", "1a", 0.6999, 0.1617, 0.8882], ["C", "1a", 0.7715, 0.3236, 0.5244], ["C", "1a", 0.7865, 0.165, 0.4955], ["C", "1a", 0.8149, 0.8686, 0.4495], ["C", "1a", 0.8645, 0.425, 0.6923], ["C", "1a", 0.8843, 0.0624, 0.112], ["C", "1a", 0.908, 0.0492, 0.8888], ["C", "1a", 0.9552, 0.4145, 0.422], ["C", "1a", 0.9632, 0.4373, 0.2872], ["C", "1a", 0.984, 0.4937, 0.0144], ["H", "1a", 0.0263, 0.5336, 0.9073], ["H", "1a", 0.0207, 0.3655, 0.0408], ["H", "1a", 0.1203, 0.0716, 0.5478], ["H", "1a", 0.147, 0.5629, 0.6189], ["H", "1a", 0.1599, 0.9116, 0.0009], ["H", "1a", 0.1484, 0.8092, 0.507], ["H", "1a", 0.2385, 0.3612, 0.6288], ["H", "1a", 0.3815, 0.6223, 0.3911], ["H", "1a", 0.3541, 0.7556, 0.8499], ["H", "1a", 0.3833, 0.8612, 0.2309], ["H", "1a", 0.4254, 0.3117, 1.0006], ["H", "1a", 0.4513, 0.2241, 0.4416], ["H", "1a", 0.4465, 0.3103, 0.7829], ["H", "1a", 0.505, 0.8704, 0.699], ["H", "1a", 0.4776, 0.9617, 0.4], ["H", "1a", 0.5851, 0.8507, 0.8508], ["H", "1a", 0.5782, 0.1327, 0.7291], ["H", "1a", 0.5969, 0.8645, 0.075], ["H", "1a", 0.6559, 0.7217, 0.2163], ["H", "1a", 0.583, 0.2211, 0.1997], ["H", "1a", 0.5944, 0.3925, 0.517], ["H", "1a", 0.7946, 0.5355, 0.0551], ["H", "1a", 0.8261, 0.754, 0.431], ["H", "1a", 0.8448, 0.3848, 0.259], ["H", "1a", 0.8898, 0.3837, 0.7927], ["H", "1a", 0.9567, 0.0251, 0.1984], ["H", "1a", 0.9991, 0.003, 0.8004], ["O", "1a", 0.1337, 0.5597, 0.0587], ["O", "1a", 0.4049, 0.6902, 0.1289], ["O", "1a", 0.5019, 0.603, 0.6484], ["O", "1a", 0.7043, 0.6577, 0.7719], ["N", "1a", 0.8023, 0.2977, 0.6586]], "relaxed_in": "r²SCAN+rVV10", "starting_structure": "a measured one from the Crystallography Open Database"}, "values": {"r²SCAN_gap_without_the_coupling_eV": 3.63, "r²SCAN_gap_with_the_coupling_eV": 3.63, "valence_top_at": "near k = (0.04, 0.5, 0.5)", "conduction_bottom_at": "zone-boundary point k = (0, 0.5, 0)", "valence_spin_splitting_meV": 0, "valence_spin_splitting_coefficient_α_eV_Å": "under 0.05", "conduction_spin_splitting_meV": 0, "conduction_spin_splitting_coefficient_α_eV_Å": "under 0.05"}, "ground_state": {"method": "r²SCAN+rVV10", "program": "dft", "energy_above_hull_meV_per_atom": 193, "magnetic_order": "none"}, "notes_on_the_results": {"notes": ["Without the coupling, neither edge is a threefold level that lies clear of the other bands, so no split-off energy is given.", "Spins at the valence edge: the band's two branches lie within 1 meV of each other. Near the zone-boundary point k = (0, 0.5, 0.5) they have no splitting that is linear in k, or one with a coefficient under 0.05 eV Å.", "Spins at the conduction edge: the band's two branches lie within 1 meV of each other. Near the zone-boundary point k = (0, 0.5, 0) they have no splitting that is linear in k, or one with a coefficient under 0.05 eV Å.", "The remaining notes are on the crystal's structure and ground state.", "Its volume ends 6% smaller than in the measured structure from which it began. The calculation leaves out thermal and zero-point expansion."]}, "run_times": {"this_property": ["r²SCAN single point, 2 runs (58 atoms): 10 s (20 k-points) and 31 s (84 k-points) on 16 vCPUs (AMD EPYC).", "r²SCAN single point with band energies, 2 runs (58 atoms, 20 k-points): 15 s (bands at 14 k-points) and 41 s (bands at 84 k-points) on 16 vCPUs (AMD EPYC).", "r²SCAN+SOC single point with band energies (58 atoms, 20 k-points, with a search for the band edges over many further k-points): 2.6 min on 16 vCPUs (AMD EPYC).", "Together these used 67 vCPU-minutes."]}}